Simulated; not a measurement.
{"formula": "YbBiBr6", "space_group": "R3", "property": "magnetic ordering temperature, exchange couplings and magnons", "method": {"name": "r²SCAN+rVV10 fit to collinear orders' energies, with a classical Monte Carlo", "program": "The DFT code and UppASD 6.0.2", "known_error": "Our tests had too few crystals with such spins to give its error."}, "notes": ["These values belong to the calculated collinear order, which may well not be the real one, and another order would have others.", "The couplings are from the energies of collinear orders, with the relaxed crystal held. 10 runs were made, in cells of up to 32 atoms. The k-meshes have 16 to 36 points.", "The Curie–Weiss temperature is much rougher than an ordering temperature, and can have the wrong sign where couplings compete.", "With the same couplings, quantum spins S would have mean-field and Curie–Weiss temperatures (S + 1)/S times as large as these classical ones.", "The remaining notes are on the crystal's structure and ground state.", "r²SCAN binds trivalent Yb too weakly, by about 0.6 eV for each Yb atom beyond its usual error, and divalent YbCl₂ by 0.4, in our tests against measurement. It also puts Yb's filled 4f levels too high, which narrows the gap of a compound of divalent Yb or closes it.", "Beside the open 4f shell of trivalent Ce, Eu or Yb, the gap in r²SCAN+rVV10 usually opens at the 4f levels, and was 4 to 8 times too narrow in our tests on five oxides.", "r²SCAN+rVV10 can choose the wrong magnetic order, or give one to a crystal that really has none."], "caution": "Some of these results are doubtful; see the notes after them.", "structure": {"cell": {"a": 7.085, "c": 18.667}, "sites": [["Yb", "3a", 0, 0, 0], ["Bi", "3a", 0, 0, 0.3325], ["Br", "9b", 0.0091, 0.3481, 0.7513], ["Br", "9b", 0.0126, 0.6668, 0.5822]], "relaxed_in": "r²SCAN+rVV10", "starting_structure": "a guess, made by putting other elements into another crystal's structure, and relaxing or resizing it with learned potentials"}, "values": {"neel_temperature_K": null}, "ground_state": {"method": "r²SCAN+rVV10", "program": "dft", "energy_above_hull_meV_per_atom": 1, "magnetic_order": "antiferromagnetic"}, "notes_on_the_results": {"notes": ["Those differ slightly, which adds to the error of any difference between the runs, and can by itself fail a check.", "The fit is too poor for any of the figures below to be given as a value. Such a misfit comes from couplings of more than two spins, from orbitals that are filled differently in different orders, or from longer couplings than could be fitted.", "They are fitted to E = −Σ J e·e over pairs of unit vectors, so a positive J favours parallel spins. There are 2 couplings, out to 7.4 Å, which take in those of longer bonds. Of the couplings, 1 is too small to tell from none, and taken as none. The fit misses the energies by 1.1 meV per spin, where those energies span 2.8 meV per spin. The spins are Yb 1.0 μB, by the orders' net moments. Spin–orbit coupling is left out, and the functional describes the f moments of Yb badly, so what follows may be far from the truth.", "The chief couplings in meV, each with the first atom's number of such neighbours and how their spins lie: Yb–Yb −0.35 (6 at 7.09 Å, 67% opposed).", "All of one atom's couplings add up to: Yb +0.71 meV. In such a sum each counts as positive where it favours this order. In the model, parallel spins lie 1.4 meV per spin above this order, with the structure held.", "Cooled in UppASD, the model ends in a spiral or canted state, 0.18 meV per spin below this order. That gain is 33.3% of the cooled state's energy. In that state the Yb–Yb pairs at 7.09 Å that are parallel in this order have a mean cosine of −0.50, and the Yb–Yb pairs at 7.09 Å that are opposed in this order have a mean cosine of −0.50. The gain is under twice what the fit misses its own energies by, so it doesn't show which state is really lower.", "In a classical Monte Carlo (UppASD) the cooled state orders at 1.3 K, against 4.1 K in mean field. That state isn't the collinear order that was calculated. In one direction its order has next to no stiffness, since its layers or chains are hardly coupled or since couplings cancel, and a lone layer or chain of such spins never quite orders. So the Monte Carlo's figure is only an estimate: the temperature at which the order spreads across the finite sample that was simulated, or across one of its layers. Whether and where the real crystal orders would depend on its anisotropy and on quantum fluctuations, which are left out. The Curie–Weiss temperature is −8.2 K for these classical spins."]}, "run_times": {"this_property": ["r²SCAN+rVV10 single point, 8 runs (spin-polarised): from 30 s (16 atoms, 32 k-points) to 82 s (32 atoms, 16 k-points) on 16 vCPUs (Intel Xeon), summing to 6.6 min.", "r²SCAN+rVV10 single point, 2 runs (16 atoms, 32 k-points, spin-polarised): 70 s to 1.9 min each on 16 vCPUs (Intel Xeon).", "UppASD, classical Heisenberg Monte Carlo temperature scan with the model's ground state (2 spins and 6 couplings per cell, supercells of some thousands of spins): 53 s on 16 vCPUs (AMD EPYC).", "Together these used 2.8 vCPU-hours."]}}